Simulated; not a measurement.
{"material": "Eu on diamond(001)", "family": "contacts to diamond", "design": {"semiconductor": "diamond", "face": "(001)", "contact": "Eu", "termination": null}, "name": "Eu on diamond(001)", "semiconductor": "diamond", "semiconductor_face": "(001)", "contact": "Eu", "contact_structure": "bcc", "contact_space_group": "Im-3m", "spin": "parallel moments", "terminating_element": null, "segregated_element": null, "method": "Periodic cells of alternating semiconductor and contact, each with two interfaces and its own orientation of the contact, which takes the strain. The learned potential PET-MAD chose each cell's endings and arrangement. Our DFT code then relaxed all but the semiconductor's middle in r²SCAN (PAW, 480 eV). A barrier joins r²SCAN's Fermi level to the bulk's HSE06 band edges through the electrostatic potential in that middle, with spin–orbit coupling in the valence edge. It and the interface energy are means of the cell's two interfaces. The interface energy is against the bulk semiconductor and the strained contact, whose strain energy is the learned potential's, at the chemical potentials given, which are in the middle of any range that is left free, and against the pure element for any added atoms. That with no reservoir has each cell at the potentials that favour it least, of those that the two crystals allow. A relaxation has settled once its forces are under 0.12 eV/Å and the next step promises under 0.03 eV, or once they are under 0.35 eV/Å and two steps have gained under 0.03 eV.", "check_against_measurements": {"summary": "This method failed its comparison with measurements on such contacts. Against published hole barriers of 38 contacts on bare or terminated diamond, it was 0.62 eV off (root mean square), and 0.31 eV too high on average. The difference between two contacts or terminations was 0.66 eV off, which ties with the 0.67 eV of predicting none. Compounds and interface energies are unchecked. That comparison came before terminated faces were made to keep their order, and a rerun of most of those cases was no better. The calculated gap is 5.30 eV, against a measured 5.47 (as quoted by Baumann and Nemanich, Journal of Applied Physics 83, 2072, 1998). So these values are this method's, and aren't known to be a real contact's.", "properties": {}}, "notes": ["with one cell, the barrier is that of the arrangement found, and another search could give a different one", "every interface is clean and at 0 K; the search lets the outer 3 to 4 Å of each crystal mix, which for a reactive metal can take up most or all of the contact, as that may be only 11 Å thick", "the search is short and can miss the lowest arrangement, and the barriers have no image lowering or band bending", "the k-mesh is shifted to leave out the zone's centre, so states at a band's very edge aren't sampled; a negative barrier means that the Fermi level lies in the band, and its size is rough", "VASP supplied the band edges' small steps from the k-mesh to the true extrema, and the spin–orbit shift", "the learned potential was given Sr in place of Eu", "the learned potential has no spin; in r²SCAN the moments were set parallel and no other order was tried, though the real crystal may be antiferromagnetic or nonmagnetic"], "caution": "Some of these results are doubtful; see the notes after them.", "electron_barrier_eV": 4.21, "hole_barrier_eV": 1.08, "hse06_band_gap_eV": 5.3, "interface_energy_J_per_m2": 3.26, "interface_energy_with_no_reservoir_J_per_m2": 3.26, "values_are": "means over the cells", "cells_without_a_result": 0, "barrier_standard_error_eV": 0.14, "barrier_standard_error_is": "from the 0.14 eV by which such a contact's cells usually scatter", "chemical_potentials_against_the_elements_eV": {"C": 0.0, "Eu": 0.0}, "cells": [{"contact_face": "(110)", "contact_strains_percent": [4.0, -1.9], "area_angstrom2": 57.1, "formula": "C174Eu20", "electron_barrier_eV": 4.21, "hole_barrier_eV": 1.08, "interface_energy_J_per_m2": 3.26, "k_mesh": [4, 4, 1], "largest_force_eV_per_angstrom": 0.206, "relaxation_settled": false, "thickest_mixed_layer_angstrom": 0.0, "contact_atoms": 20, "contact_atoms_over_3.6_angstrom_from_the_semiconductors": 12, "structure_from_the_learned_potential": {"lattice_angstrom": [[-7.553, 0.0, 0.0], [-2.518, -7.553, 0.0], [0.117, -1.213, 34.356]], "species": ["Eu", "Eu", "Eu", "Eu", "C", "C", "C", "C", "C", "C", "C", "C", "C", "C", "C", "C", "C", "C", "C", "C", "C", "C", "C", "C", "C", "C", "C", "C", "C", "C", "C", "C", "C", "C", "C", "C", "C", "C", "C", "C", "C", "C", "C", "C", "C", "C", "C", "C", "C", "C", "C", "C", "C", "C", "C", "C", "C", "C", "C", "C", "C", "C", "C", "C", "C", "C", "C", "C", "C", "C", "C", "C", "C", "C", "C", "C", "C", "C", "C", "C", "C", "C", "C", "C", "C", "C", "C", "C", "C", "C", "C", "C", "C", "C", "C", "C", "C", "C", "C", "C", "C", "C", "C", "C", "C", "C", "C", "C", "C", "C", "C", "C", "C", "C", "C", "C", "C", "C", "C", "C", "C", "C", "C", "C", "C", "C", "C", "C", "C", "C", "C", "C", "C", "C", "C", "C", "C", "C", "C", "C", "C", "C", "C", "C", "C", "C", "C", "C", "C", "C", "C", "C", "C", "C", "C", "C", "C", "C", "C", "C", "C", "C", "C", "C", "C", "C", "C", "C", "C", "C", "C", "C", "C", "C", "C", "C", "C", "C", "Eu", "Eu", "Eu", "Eu", "Eu", "Eu", "Eu", "Eu", "Eu", "Eu", "Eu", "Eu", "Eu", "Eu", "Eu", "Eu"], "cartesian_positions_angstrom": [[-7.556, -5.914, -10.11], [-6.881, -1.788, -9.58], [-3.302, -1.833, -9.447], [-3.789, -5.83, -9.429], [-6.264, -7.118, -7.96], [-8.835, -7.096, -7.945], [-1.224, -0.462, -7.936], [-6.223, -5.536, -7.883], [-8.878, -5.524, -7.875], [-1.163, -2.027, -7.838], [-5.467, -2.493, -7.21], [-7.548, -5.098, -7.154], [-7.558, -7.442, -7.15], [-2.505, -0.017, -7.134], [-10.054, -7.55, -7.114], [-2.297, -2.47, -7.084], [-2.414, -5.11, -7.06], [-5.153, -5.124, -7.045], [-7.322, -2.466, -7.02], [-5.104, -3.78, -6.343], [-2.486, -3.782, -6.331], [-5.103, -1.246, -6.324], [-7.534, -3.785, -6.28], [-2.581, -1.26, -6.233], [-4.954, -6.324, -6.194], [-2.593, -6.308, -6.189], [-7.472, -1.228, -6.164], [-7.551, -6.289, -6.151], [-3.787, -3.76, -5.429], [-3.814, -1.278, -5.383], [-8.792, -3.782, -5.357], [-6.306, -3.807, -5.342], [-1.252, -1.236, -5.327], [-6.29, -6.312, -5.309], [-8.815, -6.298, -5.304], [-6.276, -1.219, -5.298], [-3.776, -6.303, -5.291], [-3.792, -2.526, -4.488], [-3.78, -5.021, -4.465], [-1.257, -2.514, -4.461], [-3.787, -0.015, -4.456], [-8.815, -5.032, -4.449], [-6.284, -2.52, -4.452], [-6.287, -5.045, -4.44], [-1.258, -0.002, -4.426], [-8.805, -7.543, -4.422], [-2.518, -5.036, -3.561], [-2.518, -2.518, -3.561], [-7.553, -5.036, -3.561], [-7.553, -2.518, -3.561], [-7.553, 0.0, -3.561], [-5.036, -5.036, -3.561], [-5.036, -2.518, -3.561], [-5.036, 0.0, -3.561], [-2.518, 0.0, -3.561], [-2.518, -3.777, -2.67], [-2.518, -1.259, -2.67], [-7.553, -3.777, -2.67], [-7.553, -1.259, -2.67], [-2.518, -6.294, -2.67], [-5.036, -3.777, -2.67], [-5.036, -1.259, -2.67], [-7.553, -6.294, -2.67], [-5.036, -6.294, -2.67], [-8.812, -6.294, -1.78], [-1.259, -3.777, -1.78], [-6.294, -6.294, -1.78], [-6.294, -3.777, -1.78], [-6.294, -1.259, -1.78], [-3.777, -6.294, -1.78], [-3.777, -3.777, -1.78], [-3.777, -1.259, -1.78], [-1.259, -1.259, -1.78], [-8.812, -5.036, -0.89], [-1.259, -2.518, -0.89], [-6.294, -5.036, -0.89], [-6.294, -2.518, -0.89], [-6.294, 0.0, -0.89], [-3.777, -5.036, -0.89], [-3.777, -2.518, -0.89], [-3.777, 0.0, -0.89], [-1.259, 0.0, -0.89], [-7.553, -7.553, 0.0], [-7.553, -5.036, 0.0], [-5.036, -7.553, 0.0], [-5.036, -5.036, 0.0], [-5.036, -2.518, 0.0], [-2.518, -7.553, 0.0], [-2.518, -5.036, 0.0], [-2.518, -2.518, 0.0], [-7.553, -2.518, 0.0], [-7.553, -6.294, 0.89], [-7.553, -3.777, 0.89], [-5.036, -6.294, 0.89], [-5.036, -3.777, 0.89], [-5.036, -1.259, 0.89], [-2.518, -6.294, 0.89], [-2.518, -3.777, 0.89], [-2.518, -1.259, 0.89], [-7.553, -1.259, 0.89], [-3.777, -1.259, 1.78], [-6.294, -6.294, 1.78], [-1.259, -1.259, 1.78], [-3.777, -6.294, 1.78], [-3.777, -3.777, 1.78], [-6.294, -1.259, 1.78], [-8.812, -6.294, 1.78], [-8.812, -3.777, 1.78], [-6.294, -3.777, 1.78], [-6.294, -7.553, 2.67], [-6.294, -5.036, 2.67], [-3.777, -7.553, 2.67], [-3.777, -5.036, 2.67], [-3.777, -2.518, 2.67], [-8.812, -7.553, 2.67], [-8.812, -5.036, 2.67], [-1.259, -2.518, 2.67], [-6.294, -2.518, 2.67], [-2.518, -2.518, 3.561], [-2.518, 0.0, 3.561], [-7.553, -2.518, 3.561], [-2.518, -7.553, 3.561], [-2.518, -5.036, 3.561], [-5.036, -2.518, 3.561], [-7.553, -7.553, 3.561], [-7.553, -5.036, 3.561], [-5.036, -5.036, 3.561], [-7.554, -1.259, 4.428], [-5.034, -1.258, 4.434], [-2.524, -1.27, 4.443], [-5.036, -6.284, 4.45], [-7.556, -6.294, 4.446], [-7.549, -3.778, 4.458], [-2.523, -6.278, 4.456], [-5.035, -3.787, 4.459], [-2.524, -3.781, 4.472], [-6.289, -1.248, 5.301], [-1.26, -1.263, 5.309], [-6.289, -6.302, 5.33], [-8.818, -6.288, 5.339], [-3.79, -1.278, 5.341], [-6.282, -3.778, 5.345], [-8.81, -3.775, 5.356], [-3.785, -6.274, 5.356], [-3.796, -3.787, 5.387], [-1.261, -0.009, 6.175], [-6.278, -2.475, 6.185], [-6.304, -0.004, 6.189], [-3.773, -0.02, 6.195], [-1.251, -2.494, 6.214], [-6.305, -5.064, 6.233], [-8.789, -5.042, 6.251], [-3.816, -2.536, 6.274], [-3.79, -5.018, 6.328], [-7.556, -7.552, 7.034], [-7.475, -2.485, 7.051], [-0.081, -0.015, 7.075], [-2.44, -0.03, 7.08], [-2.581, -2.517, 7.121], [-7.532, -5.047, 7.173], [-5.104, -2.502, 7.21], [-2.486, -5.041, 7.224], [-5.107, -5.04, 7.236], [-7.33, -3.724, 7.909], [-5.152, -6.384, 7.935], [-2.42, -6.372, 7.948], [-2.299, -3.728, 7.976], [-7.538, -1.254, 8.002], [-2.506, -1.275, 8.021], [-5.045, -1.148, 8.033], [-7.551, -6.362, 8.044], [-5.464, -3.749, 8.094], [-1.166, -3.289, 8.734], [-8.885, -6.78, 8.765], [-6.224, -6.795, 8.773], [-1.227, -1.719, 8.824], [-6.317, -0.8, 8.83], [-3.75, -0.822, 8.844], [-3.797, -7.096, 10.326], [-3.299, -3.094, 10.327], [-6.876, -3.063, 10.463], [-7.559, -7.178, 11.003], [-7.41, -1.083, 14.278], [-3.611, -1.181, 14.37], [-8.912, -4.808, 14.064], [-5.099, -4.92, 14.045], [-6.054, -2.995, 17.644], [-2.27, -3.016, 17.625], [-7.526, -6.699, 17.622], [-3.746, -6.702, 17.628], [-4.988, -4.885, 21.214], [-8.799, -4.747, 21.185], [-3.532, -1.141, 20.879], [-7.327, -1.025, 20.982]]}, "structure_relaxed_in_r2scan": {"lattice_angstrom": [[-7.553, 0.0, 0.0], [-2.518, -7.553, 0.0], [0.29, -1.103, 32.756]], "species": ["Eu", "Eu", "Eu", "Eu", "C", "C", "C", "C", "C", "C", "C", "C", "C", "C", "C", "C", "C", "C", "C", "C", "C", "C", "C", "C", "C", "C", "C", "C", "C", "C", "C", "C", "C", "C", "C", "C", "C", "C", "C", "C", "C", "C", "C", "C", "C", "C", "C", "C", "C", "C", "C", "C", "C", "C", "C", "C", "C", "C", "C", "C", "C", "C", "C", "C", "C", "C", "C", "C", "C", "C", "C", "C", "C", "C", "C", "C", "C", "C", "C", "C", "C", "C", "C", "C", "C", "C", "C", "C", "C", "C", "C", "C", "C", "C", "C", "C", "C", "C", "C", "C", "C", "C", "C", "C", "C", "C", "C", "C", "C", "C", "C", "C", "C", "C", "C", "C", "C", "C", "C", "C", "C", "C", "C", "C", "C", "C", "C", "C", "C", "C", "C", "C", "C", "C", "C", "C", "C", "C", "C", "C", "C", "C", "C", "C", "C", "C", "C", "C", "C", "C", "C", "C", "C", "C", "C", "C", "C", "C", "C", "C", "C", "C", "C", "C", "C", "C", "C", "C", "C", "C", "C", "C", "C", "C", "C", "C", "C", "C", "Eu", "Eu", "Eu", "Eu", "Eu", "Eu", "Eu", "Eu", "Eu", "Eu", "Eu", "Eu", "Eu", "Eu", "Eu", "Eu"], "cartesian_positions_angstrom": [[-7.588, -5.959, -9.933], [-6.71, -1.852, -9.358], [-3.196, -1.704, -9.388], [-3.819, -5.84, -9.314], [-6.278, -7.136, -7.999], [-8.834, -7.148, -7.99], [-1.24, -0.46, -7.964], [-6.217, -5.46, -7.95], [-8.9, -5.471, -7.945], [-1.2, -2.065, -7.831], [-5.18, -2.5, -7.221], [-7.556, -5.087, -7.166], [-7.559, -7.45, -7.158], [-2.524, -0.015, -7.141], [-10.061, -7.557, -7.128], [-2.363, -2.48, -7.066], [-2.456, -5.105, -7.072], [-5.109, -5.107, -7.067], [-7.518, -2.467, -7.044], [-5.061, -3.773, -6.334], [-2.497, -3.787, -6.305], [-5.056, -1.249, -6.322], [-7.551, -3.78, -6.292], [-2.58, -1.25, -6.221], [-4.974, -6.318, -6.204], [-2.582, -6.309, -6.198], [-7.491, -1.233, -6.18], [-7.555, -6.285, -6.176], [-3.781, -3.769, -5.4], [-3.804, -1.263, -5.36], [-8.803, -3.788, -5.355], [-6.3, -3.784, -5.365], [-1.257, -1.238, -5.322], [-6.288, -6.303, -5.32], [-8.821, -6.297, -5.316], [-6.271, -1.24, -5.327], [-3.78, -6.304, -5.301], [-3.788, -2.522, -4.477], [-3.779, -5.027, -4.461], [-1.255, -2.516, -4.461], [-3.786, -0.006, -4.45], [-8.815, -5.035, -4.45], [-6.286, -2.517, -4.463], [-6.288, -5.036, -4.456], [-1.26, 0.0, -4.429], [-8.805, -7.549, -4.437], [-2.518, -5.036, -3.561], [-2.518, -2.518, -3.561], [-7.553, -5.036, -3.561], [-7.553, -2.518, -3.561], [-7.553, 0.0, -3.561], [-5.036, -5.036, -3.561], [-5.036, -2.518, -3.561], [-5.036, 0.0, -3.561], [-2.518, 0.0, -3.561], [-2.518, -3.777, -2.67], [-2.518, -1.259, -2.67], [-7.553, -3.777, -2.67], [-7.553, -1.259, -2.67], [-2.518, -6.294, -2.67], [-5.036, -3.777, -2.67], [-5.036, -1.259, -2.67], [-7.553, -6.294, -2.67], [-5.036, -6.294, -2.67], [-8.812, -6.294, -1.78], [-1.259, -3.777, -1.78], [-6.294, -6.294, -1.78], [-6.294, -3.777, -1.78], [-6.294, -1.259, -1.78], [-3.777, -6.294, -1.78], [-3.777, -3.777, -1.78], [-3.777, -1.259, -1.78], [-1.259, -1.259, -1.78], [-8.812, -5.036, -0.89], [-1.259, -2.518, -0.89], [-6.294, -5.036, -0.89], [-6.294, -2.518, -0.89], [-6.294, 0.0, -0.89], [-3.777, -5.036, -0.89], [-3.777, -2.518, -0.89], [-3.777, 0.0, -0.89], [-1.259, 0.0, -0.89], [-7.553, -7.553, 0.0], [-7.553, -5.036, 0.0], [-5.036, -7.553, 0.0], [-5.036, -5.036, 0.0], [-5.036, -2.518, 0.0], [-2.518, -7.553, 0.0], [-2.518, -5.036, 0.0], [-2.518, -2.518, 0.0], [-7.553, -2.518, 0.0], [-7.553, -6.294, 0.89], [-7.553, -3.777, 0.89], [-5.036, -6.294, 0.89], [-5.036, -3.777, 0.89], [-5.036, -1.259, 0.89], [-2.518, -6.294, 0.89], [-2.518, -3.777, 0.89], [-2.518, -1.259, 0.89], [-7.553, -1.259, 0.89], [-3.777, -1.259, 1.78], [-6.294, -6.294, 1.78], [-1.259, -1.259, 1.78], [-3.777, -6.294, 1.78], [-3.777, -3.777, 1.78], [-6.294, -1.259, 1.78], [-8.812, -6.294, 1.78], [-8.812, -3.777, 1.78], [-6.294, -3.777, 1.78], [-6.294, -7.553, 2.67], [-6.294, -5.036, 2.67], [-3.777, -7.553, 2.67], [-3.777, -5.036, 2.67], [-3.777, -2.518, 2.67], [-8.812, -7.553, 2.67], [-8.812, -5.036, 2.67], [-1.259, -2.518, 2.67], [-6.294, -2.518, 2.67], [-2.518, -2.518, 3.561], [-2.518, 0.0, 3.561], [-7.553, -2.518, 3.561], [-2.518, -7.553, 3.561], [-2.518, -5.036, 3.561], [-5.036, -2.518, 3.561], [-7.553, -7.553, 3.561], [-7.553, -5.036, 3.561], [-5.036, -5.036, 3.561], [-7.551, -1.262, 4.437], [-5.034, -1.259, 4.438], [-2.521, -1.265, 4.442], [-5.033, -6.284, 4.452], [-7.551, -6.291, 4.45], [-7.551, -3.778, 4.457], [-2.52, -6.284, 4.453], [-5.035, -3.785, 4.46], [-2.519, -3.78, 4.465], [-6.286, -1.256, 5.319], [-1.259, -1.261, 5.313], [-6.286, -6.292, 5.345], [-8.815, -6.291, 5.34], [-3.787, -1.267, 5.334], [-6.286, -3.78, 5.356], [-8.808, -3.777, 5.357], [-3.78, -6.282, 5.353], [-3.789, -3.783, 5.373], [-1.259, -0.01, 6.186], [-6.271, -2.498, 6.215], [-6.301, -0.004, 6.2], [-3.769, -0.009, 6.204], [-1.253, -2.498, 6.211], [-6.3, -5.044, 6.259], [-8.798, -5.047, 6.25], [-3.807, -2.521, 6.251], [-3.782, -5.027, 6.296], [-7.553, -7.545, 7.063], [-7.489, -2.492, 7.071], [-0.062, -0.016, 7.084], [-2.454, -0.023, 7.088], [-2.579, -2.506, 7.108], [-7.548, -5.041, 7.187], [-5.059, -2.507, 7.212], [-2.496, -5.047, 7.197], [-5.061, -5.032, 7.228], [-7.509, -3.727, 7.936], [-5.109, -6.368, 7.955], [-2.453, -6.365, 7.961], [-2.36, -3.736, 7.954], [-7.543, -1.261, 8.016], [-2.52, -1.271, 8.026], [-5.039, -1.156, 8.046], [-7.552, -6.348, 8.058], [-5.192, -3.757, 8.114], [-1.199, -3.322, 8.72], [-8.896, -6.736, 8.83], [-6.212, -6.728, 8.835], [-1.239, -1.711, 8.85], [-6.314, -0.849, 8.876], [-3.757, -0.841, 8.883], [-3.799, -7.09, 10.225], [-3.175, -2.948, 10.298], [-6.721, -3.1, 10.255], [-7.574, -7.2, 10.831], [-7.442, -1.226, 13.767], [-3.666, -1.296, 13.96], [-9.071, -4.947, 13.501], [-5.301, -5.043, 13.528], [-5.883, -3.08, 16.864], [-2.076, -3.169, 16.853], [-7.637, -6.667, 16.853], [-3.852, -6.785, 16.815], [-5.01, -5.056, 20.097], [-8.794, -4.837, 20.139], [-3.6, -1.259, 19.623], [-7.375, -1.064, 19.826]]}}], "notes_on_the_results": {"notes": ["the relaxation of cell 1 stopped before it had settled, so those values aren't a fully relaxed interface's", "the learned potential has this contact's own cell up to 8% from r²SCAN's, so its choice of cells, and the strain energy that the interface energy rests on, are less sure"]}, "run_times": ["structure search with the learned potential PET-MAD (194 atoms): 1,232 s on 16 vCPUs (AMD EPYC).", "r²SCAN relaxation in our DFT code (194 atoms): 1,768 s on 16 vCPUs (AMD EPYC).", "r²SCAN single point in our DFT code (194 atoms): 4,489 s on 16 vCPUs (Intel Xeon)."]}